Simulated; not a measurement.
{"formula": "Sr3ScCrO6", "space_group": "R-3c", "property": "altermagnetism and spin splitting", "method": {"name": "r²SCAN+U (U = 1 eV on Cr)", "program": "dft", "known_error": "Its classing of a given order agreed with a second analysis for all 137 antiferromagnets in our tests, and r²SCAN overstated the largest splitting by 40% in the one metal that we set against photoemission (Yang et al., arXiv:2405.12575)."}, "notes": ["A mean splitting is over a k-mesh with points where symmetry allows no splitting, which in our tests made it typically 5% too low, and can hide most of a small one.", "The search can miss an order that alternates from cell to cell, which would be no altermagnet. In our tests on 166 altermagnets that such a search had put below all other sorts of order, a missed one cut that lead by over 25% in a quarter of them, and lay below the altermagnet in two.", "The remaining notes are on the crystal's structure and ground state.", "In our tests on oxides, the gap in r²SCAN with a U missed measured ones by 0.5 eV on average, and was about as often too wide as too narrow.", "r²SCAN+U can choose the wrong magnetic order, or give one to a crystal that really has none."], "values": {"is_altermagnet": true, "largest_spin_moment_within_a_sphere_μB": 2.39, "wave_type": "g", "mean_splitting_in_the_top_1_eV_of_filled_states_eV": 0.002, "mean_splitting_in_the_bottom_1_eV_of_empty_states_eV": 0.015, "largest_splitting_in_those_filled_states_eV": 0.016, "is_clearly_below_other_sorts_of_order": false, "best_other_order_less_best_altermagnet_meV_per_magnetic_atom": 0.3}, "structure": {"cell": {"a": 9.695, "c": 10.925}, "sites": [["Sr", "18e", 0.366, 0, 0.25], ["Sc", "6a", 0, 0, 0.25], ["Cr", "6b", 0, 0, 0], ["O", "36f", 0.0195, 0.1699, 0.3846]], "relaxed_in": "r²SCAN+U (U = 1 eV on Cr)", "starting_structure": "a calculated one from the Materials Cloud three-dimensional crystals database, as copied in the data set Massive Atomic Diversity"}, "ground_state": {"method": "r²SCAN+U", "program": "dft", "energy_above_hull_meV_per_atom": 0, "magnetic_order": "antiferromagnetic"}, "notes_on_the_results": {"notes": ["In the calculated order, spins are opposed in all of the Cr–Cr pairs at 5.46 Å and in all at 5.89 Å. The real crystal's pattern can be another.", "It is an altermagnet, of g-wave type. No translation or inversion takes one spin's atoms to the other's, but a twofold rotation does. So the two spins' bands are split, with a sign that changes across four surfaces through Γ. Of the orders that were searched, the best that isn't an altermagnet lies within 0.5 meV per Cr of it, which is too close to rank. That compares the best order of each sort on the structure and k-points of the search's rougher runs, and so leaves out what each gains by relaxing. Some planes of its magnetic atoms lie 4.8 Å apart, and with the spins reversed in every other period across those it would be no altermagnet. With no atom moved, that order lies within 0.5 meV per Cr of it, which is too close to rank. The energy that is given for the best other order counts that one too.", "The splittings leave out spin–orbit coupling, and are between each band and the same band of the other spin at its k-point. The largest splitting found in the top 1 eV of the filled states is 0.016 eV, between −0.13 and −0.11 eV from the valence top, at a point near k = (0.57, 0.14, 0). Bands are paired in order of energy, which understates a splitting where they cross. Here k is in the reciprocal axes of the conventional cell."]}, "run_times": {"this_property": ["r²SCAN+U single point, 2 runs (spin-polarised): 8 s (22 atoms, 4×4×4 k-mesh) and 26 s (44 atoms, 32 k-points) on 16 vCPUs (AMD EPYC)."]}}